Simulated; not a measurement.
{"material": "amorphous Zn₄₈In₃₉Sn₁₃ oxide", "family": "amorphous oxide semiconductors", "design": {"base": "Zn", "second": "Sn", "second_percent": 13, "third": "In", "third_percent": 39, "fourth": null, "fourth_percent": 0}, "nominal_atomic_percent": {"In": 16.77, "O": 56.99, "Sn": 5.59, "Zn": 20.65}, "method": "One cell of this glass, which learned potentials quenched from the melt and DFT then relaxed. One cell's values scatter about the glass's. Springs kept the hot anions from pairing. So fast a quench leaves more disorder than a real glass has, and the composition may really crystallise or unmix. VASP then calculated the cells in r²SCAN+rVV10 at one k-point, without spin. A cell counts as relaxed if no force is over 0.15 eV/Å. A learned potential proposes how the ions follow a strain or a field, and directions in which it slides are pinned. That can leave one cell's modulus a fifth too high. The moduli are Voigt's averages, an upper bound. Neighbours are counted within 1.32 times the cation's usual distance to its three nearest anions, and their means are over the cations. The mean bond length averages each kind of bond's median. The formation energy is from the elements' crystals and molecules, whose runs had their own cutoff and k-meshes, with no correction. The electrons' responses are plain r²SCAN's. The spectrum is of independent electrons on a finer mesh, with the empty bands raised by HSE06's shift. Tauc's line is fitted where α is 30,000 to 200,000 per cm, and no gap is given where it ends well below the cells' lowest transitions. The index is at 633 nm, from ε∞ in a finite field, with that spectrum's dispersion.", "check_against_measurements": {"summary": "Against measurements on dense films and bulk glasses of oxides and oxynitrides, this method's mean error, and its root-mean-square error in a change, were: density 1% low and 5% (45 cases); Young's modulus 18% low and 21% (29 cases); index 1% high and 3% (34 cases); dielectric constant κ 3% low and 37% (76 cases); Tauc gap 13% low and 23% (31 cases, and 1 with no value). Over amorphous materials of all sorts, they were 1% high and 2% for 50 bond lengths, and 1% high and 13% for 53 coordination numbers. No formation energy or thermal conductivity was compared.", "properties": {"density": {"bar": "met", "least_change_taken_as_resolved": "12%"}, "Young's modulus": {"bar": "missed, with an error in a change of 21% (23% among films), against a bar of 11% and 64% for predicting no change", "least_change_taken_as_resolved": "26%"}, "refractive index": {"bar": "missed, with an error in a change of 4.1% among films, against a bar of 3.5% and 19% for predicting no change", "least_change_taken_as_resolved": "7%"}, "dielectric constant κ": {"bar": "missed, with an error in a change of 37% (45% among films), against a bar of 15% and 90% for predicting no change", "least_change_taken_as_resolved": "57%"}, "mean bond length": {"bar": "missed, with an error in a change of 2.7% among films, against a bar of 2% and 22% for predicting no change", "least_change_taken_as_resolved": "4%"}, "mean coordination number": {"bar": "missed, with an error in a change of 13% (15% among films), against a bar of 10% and 69% for predicting no change", "least_change_taken_as_resolved": "17%"}}}, "atoms_in_the_cell": {"In": 16, "O": 56, "Sn": 6, "Zn": 20}, "density_g_per_cm3": 6.415, "youngs_modulus_gpa": 111.111, "mean_coordination": 5.024, "mean_bond_length_angstrom": 2.066, "formation_energy_ev_per_atom": -1.703, "bulk_modulus_gpa": 117.915, "shear_modulus_gpa": 41.368, "failures": [], "structure_from_the_learned_potential": {"cubic_cell_side_angstrom": 10.73, "positions_angstrom": {"In": [[9.227, 3.917, 4.138], [1.064, 1.852, 4.356], [3.359, 1.785, 10.466], [3.784, 4.832, 7.17], [7.947, 8.118, 10.358], [2.981, 7.89, 5.519], [5.665, 6.009, 4.54], [4.565, 7.547, 1.886], [7.062, 0.91, 4.4], [1.621, 5.69, 3.842], [0.443, 7.508, 8.198], [6.077, 2.141, 1.486], [7.635, 8.515, 2.762], [2.859, 9.766, 8.083], [5.484, 4.795, 10.042], [6.868, 3.681, 6.571]], "O": [[4.783, 0.591, 0.77], [2.333, 5.682, 5.822], [8.03, 4.179, 2.394], [3.661, 6.799, 3.771], [8.288, 2.378, 5.31], [10.218, 5.635, 7.533], [5.827, 1.552, 6.129], [10.443, 2.867, 2.74], [6.315, 6.715, 2.744], [7.548, 5.882, 7.516], [7.203, 5.885, 10.368], [2.562, 3.856, 3.243], [1.143, 5.754, 1.867], [3.748, 8.968, 9.86], [6.085, 9.785, 3.721], [8.181, 7.814, 4.743], [9.259, 9.826, 3.238], [2.781, 2.089, 5.619], [2.102, 4.013, 8.076], [1.688, 0.616, 2.88], [4.014, 6.035, 0.581], [1.917, 3.201, 0.326], [9.113, 9.91, 10.657], [6.351, 8.724, 0.965], [0.982, 8.511, 4.583], [7.462, 2.922, 0.04], [3.366, 9.204, 2.196], [0.407, 1.775, 8.297], [8.429, 3.146, 7.911], [4.636, 3.361, 0.571], [8.901, 7.243, 1.534], [4.599, 6.108, 8.591], [5.05, 1.669, 3.466], [3.418, 1.095, 8.461], [3.589, 9.829, 6.101], [5.364, 3.582, 8.197], [1.67, 0.461, 10.685], [0.079, 3.133, 5.715], [1.413, 6.381, 9.863], [10.58, 0.452, 5.6], [2.464, 7.73, 7.567], [4.993, 4.298, 5.492], [9.759, 8.155, 6.749], [6.698, 8.642, 8.76], [7.616, 5.063, 5.07], [10.321, 5.641, 4.691], [5.325, 7.476, 6.0], [9.988, 4.607, 10.572], [7.74, 1.326, 2.404], [10.031, 1.534, 0.443], [0.845, 9.554, 8.656], [8.965, 0.504, 8.282], [6.319, 0.535, 9.05], [9.673, 7.2, 9.688], [7.874, 10.205, 5.879], [0.818, 8.647, 1.185]], "Sn": [[0.045, 6.886, 0.673], [9.192, 3.229, 1.083], [9.805, 9.356, 5.136], [9.657, 1.831, 6.851], [10.571, 0.234, 9.613], [8.925, 6.393, 6.056]], "Zn": [[2.388, 9.46, 0.442], [7.746, 1.846, 9.245], [3.24, 7.034, 9.64], [1.069, 1.774, 1.448], [9.053, 0.126, 1.595], [1.071, 4.374, 9.728], [4.516, 10.641, 2.66], [3.963, 3.13, 4.261], [1.385, 9.386, 2.923], [4.194, 0.751, 5.488], [0.834, 4.687, 6.601], [7.569, 5.788, 1.535], [5.522, 9.878, 10.248], [6.496, 8.868, 5.429], [7.45, 10.117, 7.799], [5.221, 1.632, 7.962], [2.853, 4.58, 1.395], [8.787, 5.306, 9.046], [2.074, 2.146, 7.452], [6.074, 7.108, 7.823]]}}, "structure_relaxed_by_dft": {"cubic_cell_side_angstrom": 10.715, "positions_angstrom": {"In": [[9.214, 3.906, 4.134], [1.071, 1.859, 4.35], [3.358, 1.785, 10.454], [3.782, 4.835, 7.156], [7.933, 8.1, 10.342], [2.987, 7.883, 5.507], [5.664, 6.001, 4.529], [4.556, 7.54, 1.88], [7.059, 0.901, 4.398], [1.611, 5.693, 3.837], [0.442, 7.494, 8.187], [6.077, 2.141, 1.489], [7.627, 8.491, 2.758], [2.859, 9.749, 8.072], [5.477, 4.789, 10.028], [6.848, 3.659, 6.554]], "O": [[4.779, 0.596, 0.773], [2.334, 5.676, 5.812], [7.999, 4.152, 2.401], [3.654, 6.789, 3.756], [8.286, 2.366, 5.304], [10.198, 5.618, 7.522], [5.836, 1.568, 6.12], [10.435, 2.868, 2.735], [6.305, 6.696, 2.73], [7.526, 5.881, 7.5], [7.193, 5.886, 10.344], [2.537, 3.844, 3.245], [1.128, 5.74, 1.866], [3.753, 8.954, 9.843], [6.08, 9.757, 3.719], [8.153, 7.799, 4.743], [9.253, 9.805, 3.239], [2.781, 2.086, 5.608], [2.117, 4.002, 8.069], [1.667, 0.607, 2.878], [4.015, 6.021, 0.585], [1.917, 3.198, 0.322], [9.093, 9.891, 10.641], [6.341, 8.714, 0.966], [0.983, 8.498, 4.584], [7.447, 2.936, 0.042], [3.353, 9.188, 2.2], [0.406, 1.795, 8.301], [8.421, 3.166, 7.903], [4.635, 3.358, 0.576], [8.893, 7.222, 1.541], [4.586, 6.101, 8.584], [5.05, 1.666, 3.47], [3.408, 1.08, 8.453], [3.614, 9.816, 6.097], [5.354, 3.581, 8.189], [1.673, 0.462, 10.667], [0.08, 3.137, 5.706], [1.412, 6.369, 9.845], [10.571, 0.458, 5.6], [2.457, 7.723, 7.547], [4.986, 4.295, 5.482], [9.746, 8.144, 6.741], [6.685, 8.645, 8.747], [7.603, 5.044, 5.062], [10.302, 5.64, 4.676], [5.296, 7.456, 5.995], [9.973, 4.61, 10.563], [7.731, 1.313, 2.409], [10.013, 1.531, 0.441], [0.838, 9.55, 8.625], [8.953, 0.513, 8.271], [6.305, 0.549, 9.038], [9.653, 7.191, 9.663], [7.863, 10.193, 5.872], [0.816, 8.628, 1.171]], "Sn": [[0.039, 6.866, 0.661], [9.183, 3.229, 1.081], [9.802, 9.348, 5.137], [9.65, 1.84, 6.849], [10.558, 0.237, 9.604], [8.907, 6.382, 6.047]], "Zn": [[2.394, 9.449, 0.442], [7.734, 1.852, 9.237], [3.234, 7.025, 9.632], [1.072, 1.779, 1.448], [9.057, 0.121, 1.601], [1.068, 4.358, 9.704], [4.523, 10.614, 2.652], [3.962, 3.14, 4.251], [1.373, 9.363, 2.908], [4.199, 0.753, 5.462], [0.844, 4.681, 6.598], [7.557, 5.763, 1.53], [5.523, 9.872, 10.231], [6.475, 8.85, 5.439], [7.43, 10.121, 7.787], [5.197, 1.632, 7.945], [2.848, 4.577, 1.396], [8.764, 5.27, 9.02], [2.076, 2.136, 7.439], [6.056, 7.109, 7.823]]}}, "run_times": ["melt and quench on the learned potential PET-MAD-S 1.6 (with VASP's single points, to correct its pressure), 6 runs (98 to 102 atoms): 2,151 to 4,548 s each on 16 vCPUs (AMD EPYC, Intel Xeon).", "r²SCAN+rVV10 relaxation in VASP, 6 runs (98 to 102 atoms): 936 to 3,394 s each on 16 vCPUs (AMD EPYC).", "r²SCAN response to a field in VASP, 4 runs (98 to 102 atoms): 2,132 to 4,033 s each on 16 vCPUs (AMD EPYC, Intel Xeon).", "r²SCAN+rVV10 force constants in VASP, 4 runs (98 to 102 atoms): 1,496 to 2,043 s each on 16 vCPUs (AMD EPYC, Intel Xeon).", "r²SCAN+rVV10 elastic constants in VASP, 6 runs (98 to 102 atoms): 2,287 to 7,445 s each on 16 vCPUs (AMD EPYC, Intel Xeon).", "HSE06 levels in VASP, 4 runs (98 to 102 atoms): 312 to 536 s each on 16 vCPUs (AMD EPYC, Intel Xeon).", "r²SCAN optical spectrum in VASP, 4 runs (98 to 102 atoms): 1,180 to 2,487 s each on 16 vCPUs (AMD EPYC, Intel Xeon).", "r²SCAN response to a field in VASP (again, by damped steps, as the Born charges had missed their sum rule) (102 atoms): 7,812 s on 16 vCPUs (AMD EPYC)."]}